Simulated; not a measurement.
{"formula": "RbH", "space_group": "Fm-3m", "property": "relaxed structure and ground state", "method": {"name": "LDA", "program": "dft", "in_general": "The crystal is relaxed with density functional theory in a plane-wave PAW code, using LDA, the local density approximation, with spin. DFT starts from a learned potential's guess (PET-MAD or PET-OMat) where that lies near the starting structure, and from the starting structure too where the guess goes far. A few collinear magnetic orders are tried wherever a moment survives, and the relaxation keeps the starting symmetry unless such an order lowers it. All this is at 0 K, for perfectly ordered crystals, without zero-point energy, spin–orbit coupling, a Hubbard U or long-range dispersion forces.", "caveats": ["Its PAW files were made for PBE, and in tests two programs' LDA formation energies typically differed by 0.01 eV per atom, and by 0.02 in oxides."]}, "structure": {"cell": {"a": 5.787}, "sites": [["Rb", "4a", 0, 0, 0], ["H", "4b", 0.5, 0.5, 0.5]], "relaxed_in": "LDA", "starting_structure": "a measured one, of the deuterated compound, from the Crystallography Open Database", "before_relaxation": {"space_group": "Fm-3m", "cell": {"a": 6.026}, "sites": [["Rb", "4a", 0, 0, 0], ["H", "4b", 0.5, 0.5, 0.5]]}}, "values": {"volume_Å3_per_atom": 24.22, "density_g_per_cm3": 2.96, "formation_energy_eV_per_atom": -0.275, "band_gap_eV": 2.43, "least_direct_gap_eV": 2.43, "magnetic_order": "none"}, "measured": ["Measured at 298 K: a = 6.026 Å (Fahlquist et al., Journal of the American Chemical Society, 2011; COD 4106785). That crystal had deuterium in place of hydrogen. The relaxed volume is 11.4% smaller."], "notes_on_the_results": {"notes": ["Relaxed RbH: space group Fm-3m, 2 atoms in the primitive cell, 24.22 Å³ per atom, 2.96 g/cm³", "Neighbours: Rb has 6 H at 2.89 Å [RbH₆ octahedron]. H has 6 Rb at 2.89 Å.", "Formation energy: −0.275 eV per atom, from bcc Rb (space group Im-3m) and H₂ molecules.", "Magnetism: no moments survive from a start with parallel spins.", "Band gap (LDA): 2.43 eV, direct, at L."]}, "run_times": {"this_calculation": ["LDA single point, 2 runs (2 atoms): 3 s (6×6×6 k-mesh, spin-polarised) and 3 s (9×9×9 k-mesh) on 4 vCPUs (Intel Xeon).", "LDA relaxation (2 atoms, 6×6×6 k-mesh, 4 steps): 3 s on 4 vCPUs (Intel Xeon).", "LDA single point with band energies, 2 runs (2 atoms, 6×6×6 k-mesh): 3 s (bands at 47 k-points) and 3 s (bands at 3 k-points) on 4 vCPUs (Intel Xeon).", "Together these used 60 vCPU-seconds."]}}